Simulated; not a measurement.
{"title": "The resistivity that dilute In adds to CoSi2", "method": "Plane-wave PAW DFT in our DFT code, at 570 eV with a Fermi–Dirac smearing of 0.1 eV. In a small cell of 81 sites, r²SCAN relaxed each defect from one or more shaken starts with no symmetry, and the lowest end was searched for lower electronic and magnetic states in each functional but LAK, which is run without spin, and only where r²SCAN finds no moment. A moment that gains under 0.01 eV is dropped. That form, and up to two within 0.2 eV of it, were then relaxed with their symmetry held in a large cell of 192 sites at the crystal's own lattice, which chose between them. The resistivity is that of a lone defect in the infinite metal, to all orders in the large cell's self-consistent potential (on 4×4×4 k-points), and is averaged over its equivalent sites and orientations. One at.% is one defect for each 100 of the crystal's atoms. Between the sites, a separate search in that small cell began from the host's own relaxed interstitials, with the guest in the place of a neighbouring host atom. Up to five of its lowest new ends were further starts, and were ranked in the large cell too. One is taken if it's lower by about 0.02 eV or more. At the Co site, a separate search in that small cell began with the guest in holes beside the empty site, or in the place of an unlike neighbour that had moved onto it. A few of its lowest new ends were further starts, and were ranked in the large cell too. One is taken if it's lower by about 0.02 eV or more. At the Co site, a lower form of another sort, with the guest well off that site or a host atom off its own, is given separately, as a pair. Its gain is from the final runs, while the energies of the next lowest ends are the relaxations', so the two can differ. PBEsol, RPBE and LAK take the same structure, scaled to their own volume of the crystal. It's the cold, dilute limit, with no phonons, clusters or Kondo effect, and with no spin–orbit coupling unless that is named.", "our tests": "In our r²SCAN tests on about ten symmetric defects in six good metals, a denser mesh or a smearing of 0.04 eV changed the resistivity by at most 2%, and a cell of half the size by at most 4% (or 5% for one very weak scatterer). On 28 impurities' places, about twice as many fresh starts of the same kinds found nothing lower by more than about 0.01 eV, but other kinds of start often did. The functionals' spread is no bound on the error. Every guest between the sites also had a separate search, which began with it in a host atom's place. That found a lower form for about one in twelve, all in compounds, and their records give that form or tell of it. About half of all the guests between the sites also had a wider search in VASP, which led to a form lower than ours for about 4% of them, so some of the rest probably have one too. Where H, B, C, N, O, F, P, S, Cl or Ar stands for a host atom, it was also searched from farther off that site. That found a lower form or pair at about one site in five, as their records say. Other guests had that search only in a few roomy hosts. About 600 of the searched sites also had a wider search in VASP, which led to a still lower form or pair at about 4% of them, so some of the rest probably have one too.", "lab check": "This method passed its lab check on elemental metals. The main method differed from the measured residual resistivities of 67 solutes and vacancies, in 12 elemental metals, by 30% on average, where our limit for passing is 35%. The 6 vacancies were off by a factor of 1.6 on average (5 too high), and the 12 solutes in cobalt by a factor of 1.6 on average (11 too low). The worst was a magnetic solute, too low by a factor of 4.9 in r²SCAN, but within a quarter in three other functionals. The main method differed from 6 less certain values, among them Ru's only two, by a factor of 2.3 on average. We found no measurement for Rh, Ir or a compound.", "host": {"formula": "CoSi2", "structure": "fluorite", "space group": "Fm-3m (225)", "a, b and c in r²SCAN, Å": [5.316, 5.316, 5.316]}, "defects": [{"defect": "In as an extra atom that has pushed Si off its site", "the added resistivity in the dilute limit, in µΩ·cm per at.%, as a mean over directions": {"r²SCAN": 17.6, "PBEsol": 17.4, "RPBE": 17.8, "LAK": 18.0}, "the methods' range, as % of their mean": 3, "that resistivity from the small cell, in r²SCAN": {"relaxed": 17.5}, "the relaxed defect, in r²SCAN": {"nearest atoms' distances from it, Å (and those of their sites in the perfect crystal)": ["1 Co at 2.44 (2.27)", "2 Co at 2.44 (2.30)", "1 Si at 2.51 (0.04)", "2 Si at 2.71 (2.63)", "1 Si at 2.72 (2.65)", "1 Si at 2.80 (2.67)", "2 Si at 2.80 (2.69)"], "largest move of a host atom, Å": 2.47, "its distance from the nearest site, which is Si's, Å": 0.04, "host atoms that moved over 1 Å": ["Si by 2.47 Å, to 0.18 Å from the nearest site, which is Co's", "Co by 2.31 Å, to 2.10 Å from the nearest site, which is Si's"], "swelling of the crystal at a fixed number of sites, Å³, from the stress": 22.3, "Bader charge, e": 0.52, "host atoms' median Bader charges, e": {"Co": -1.18, "Si": 0.59}}, "search": {"starts": 3, "of which ended in this form": 1, "next lowest ends, in r²SCAN": [{"eV higher, in the large cell": 0.16, "nearest atoms": {"Co": 1, "Si": 8}, "shortest distance, Å": 2.56}, {"eV higher, in the large cell": 1.42, "nearest atoms": {"Si": 8, "Co": 6}, "shortest distance, Å": 2.57}]}, "doubts": ["Some of these results are doubtful; see the notes after them."], "notes_on_the_results": {"doubts": ["A host atom has moved 2.47 Å from its site, so the method is less reliable for it."]}}, {"defect": "In on the Co site", "the added resistivity in the dilute limit, in µΩ·cm per at.%, as a mean over directions": {"r²SCAN": 4.94, "PBEsol": 4.55, "RPBE": 4.89, "LAK": 5.64}, "the methods' range, as % of their mean": 22, "that resistivity from the small cell, in r²SCAN": {"relaxed": 5.33, "with the host's atoms left on their sites": 6.71}, "the relaxed defect, in r²SCAN": {"nearest atoms' distances from it, Å (and those of their sites in the perfect crystal)": ["8 Si at 2.60 (2.30)"], "largest move of a host atom, Å": 0.3, "swelling of the crystal at a fixed number of sites, Å³, from the stress": 19.3, "Bader charge, e": -0.17, "host atoms' median Bader charges, e": {"Co": -1.17, "Si": 0.58}}, "search": {"starts": 1}, "notes_on_the_results": {"doubts": ["In r²SCAN it's only metastable, since the same atoms are 0.31 eV lower as a pair: In on one of Si's sites, near Si on the Co site."]}}, {"defect": "In on the Si site", "the added resistivity in the dilute limit, in µΩ·cm per at.%, as a mean over directions": {"r²SCAN": 3.43, "PBEsol": 3.17, "RPBE": 3.25, "LAK": 3.68}, "the methods' range, as % of their mean": 15, "that resistivity from the small cell, in r²SCAN": {"relaxed": 3.64, "with the host's atoms left on their sites": 3.92}, "the relaxed defect, in r²SCAN": {"nearest atoms' distances from it, Å (and those of their sites in the perfect crystal)": ["4 Co at 2.45 (2.30)", "6 Si at 2.73 (2.66)"], "largest move of a host atom, Å": 0.15, "swelling of the crystal at a fixed number of sites, Å³, from the stress": 11.0, "Bader charge, e": 0.57, "host atoms' median Bader charges, e": {"Co": -1.17, "Si": 0.58}}, "search": {"starts": 1}}], "lower pairs": [{"defect": "In on one of Si's sites, near Si on the Co site", "the added resistivity in the dilute limit, in µΩ·cm per at.%, as a mean over directions": {"r²SCAN": 8.31, "PBEsol": 8.23, "RPBE": 8.47, "LAK": 8.56}, "the methods' range, as % of their mean": 4, "its energy less that of In on the Co site, which has the same atoms, eV": {"r²SCAN": -0.31, "PBEsol": -0.32, "RPBE": -0.38}, "that resistivity from the small cell, in r²SCAN": {"relaxed": 8.39}, "the relaxed defect, in r²SCAN": {"nearest atoms' distances from it, Å (and those of their sites in the perfect crystal)": ["3 Co at 2.44 (2.29)", "1 Si at 2.52 (0.04)", "3 Si at 2.71 (2.64)", "3 Si at 2.81 (2.68)"], "largest move of a host atom, Å": 2.48, "distance from the site's middle, Å": 2.34, "its distance from the nearest site, which is Si's, Å": 0.04, "host atoms that moved over 1 Å": ["Si by 2.48 Å, to 0.18 Å from the nearest site, which is Co's"], "swelling of the crystal at a fixed number of sites, Å³, from the stress": 18.2, "Bader charge, e": 0.53, "host atoms' median Bader charges, e": {"Co": -1.17, "Si": 0.58}}, "search": {"starts": 2, "of which ended in this form": 1, "next lowest ends, in r²SCAN": [{"eV higher, in the large cell": 0.31, "nearest atoms": {"Si": 8}, "shortest distance, Å": 2.6}]}}], "where it sits": {"about": "Each place's energy over the lowest one's, in eV, with any host atom that it replaces returned to the crystal. Vibrations are left out, and this doesn't say how much dissolves. Those of the lower pairs that have a displaced host atom are left out of all this, and can be the lowest near a bound. The energies depend on the host's chemical potentials, and are given at the two outer bounds, where one of its own point defects costs nothing. A compound that forms a second phase first can stop an eV or more short of either. A functional is left out if those defects lack it, or if in it they would form by themselves. A place that is lowest at both bounds is lowest at any composition, and otherwise these don't settle it.", "at the bound that is rich in Co": {"as an extra atom that has pushed Si off its site": {"r²SCAN": 1.54, "PBEsol": 1.34, "RPBE": 1.39}, "on the Co site": {"r²SCAN": 1.52, "PBEsol": 1.41, "RPBE": 1.57}, "on the Si site": {"r²SCAN": 0.0, "PBEsol": 0.0, "RPBE": 0.0}}, "at the bound that is rich in Si": {"as an extra atom that has pushed Si off its site": {"r²SCAN": 1.07, "PBEsol": 0.91, "RPBE": 0.94}, "on the Co site": {"r²SCAN": 0.12, "PBEsol": 0.12, "RPBE": 0.21}, "on the Si site": {"r²SCAN": 0.0, "PBEsol": 0.0, "RPBE": 0.0}}, "halfway between those": {"as an extra atom that has pushed Si off its site": {"r²SCAN": 1.3, "PBEsol": 1.12, "RPBE": 1.16}, "on the Co site": {"r²SCAN": 0.82, "PBEsol": 0.77, "RPBE": 0.89}, "on the Si site": {"r²SCAN": 0.0, "PBEsol": 0.0, "RPBE": 0.0}}}, "series": ["The resistivity of In between the sites in conductors for wiring", "The resistivity of foreign atoms between the sites of CoSi2", "The resistivity of In in place of an atom in conductors for wiring", "The resistivity of foreign atoms on the Co site of CoSi2", "The resistivity of foreign atoms on the Si site of CoSi2", "The resistivity of In paired with a vacancy or a displaced atom in conductors for wiring"], "structures, in r²SCAN": {"crystal": {"primitive vectors, Å": [[0.0, 2.658, 2.658], [2.658, 0.0, 2.658], [2.658, 2.658, 0.0]], "atoms, Å": ["Co 0 0 0", "Si 1.329 1.329 1.329", "Si 3.987 3.987 3.987"], "supercell, in primitive vectors": [[4, 0, 0], [0, 4, 0], [0, 0, 4]]}, "In as an extra atom that has pushed Si off its site": {"place in the crystal, Å": [9.315, 6.674, 6.615], "nearest atoms, from there": ["In 0 0 0", "Co -1.412 1.405 -1.405", "Co 1.4 -1.444 -1.385", "Co 1.4 1.385 1.444", "Si -1.391 -1.479 1.479", "Si -0.004 -0.028 -2.714", "Si -0.004 2.714 0.028", "Si 2.72 -0.025 0.025", "Si -2.789 0.178 -0.178", "Si 0.072 -2.803 -0.076", "Si 0.072 0.076 2.803", "Si 0.008 2.658 -2.658", "Si 2.667 2.65 0.027", "Si 2.667 -0.027 -2.65", "Si -2.69 -0.031 -2.687", "Si -2.69 2.687 0.031", "Si -0.008 2.68 2.7", "Si -0.008 -2.7 -2.68", "Si 2.686 -0.029 2.705", "Si 2.686 -2.705 0.029", "Si 0.063 -2.812 2.812", "Si -2.754 -2.877 -0.16", "Si -2.754 0.16 2.877", "Co -3.646 -1.371 1.371", "Co 1.329 1.307 -3.97", "Co 1.329 3.97 -1.307", "Co 3.983 1.312 -1.312"]}, "In on the Co site": {"place in the crystal, Å": [0.0, 0.0, 0.0], "nearest atoms, from there": ["In 0 0 0", "Si 1.502 1.502 1.502", "Si -1.502 -1.502 1.502", "Si -1.502 1.502 -1.502", "Si -1.502 1.502 1.502", "Si 1.502 -1.502 -1.502", "Si 1.502 -1.502 1.502", "Si 1.502 1.502 -1.502", "Si -1.502 -1.502 -1.502", "Co 2.679 2.679 0", "Co -2.679 -2.679 0", "Co 2.679 0 2.679", "Co 0 -2.679 2.679", "Co -2.679 0 -2.679", "Co 0 2.679 -2.679", "Co 0 2.679 2.679", "Co -2.679 0 2.679", "Co -2.679 2.679 0", "Co 0 -2.679 -2.679", "Co 2.679 0 -2.679", "Co 2.679 -2.679 0"]}, "In on the Si site": {"place in the crystal, Å": [1.329, 1.329, 1.329], "nearest atoms, from there": ["In 0 0 0", "Co -1.415 -1.415 -1.415", "Co 1.415 1.415 -1.415", "Co 1.415 -1.415 1.415", "Co -1.415 1.415 1.415", "Si 0 0 2.726", "Si 0 2.726 0", "Si -2.726 0 0", "Si 2.726 0 0", "Si 0 -2.726 0", "Si 0 0 -2.726", "Si 2.676 2.676 0.005", "Si -2.676 -2.676 0.005", "Si 2.676 0.005 2.676", "Si -0.005 -2.676 2.676", "Si -2.676 0.005 -2.676", "Si -0.005 2.676 -2.676", "Si 0.005 2.676 2.676", "Si -2.676 -0.005 2.676", "Si -2.676 2.676 -0.005", "Si 0.005 -2.676 -2.676", "Si 2.676 -0.005 -2.676", "Si 2.676 -2.676 -0.005"]}, "In on one of Si's sites, near Si on the Co site": {"place of the site that lost its atom, Å": [0.0, 0.0, 0.0], "nearest atoms, from there": ["Si -0.104 -0.104 -0.104", "In 1.352 1.352 1.352", "Si -1.434 -1.434 1.421", "Si -1.434 1.421 -1.434", "Si 1.421 -1.434 -1.434", "Si -1.453 1.434 1.434", "Si 1.434 -1.453 1.434", "Si 1.434 1.434 -1.453", "Si -1.472 -1.472 -1.472", "Co -0.007 -2.659 2.656", "Co -0.007 2.656 -2.659", "Co -2.659 -0.007 2.656", "Co -2.659 2.656 -0.007", "Co 2.656 -0.007 -2.659", "Co 2.656 -2.659 -0.007", "Co -2.672 -2.672 -0.006", "Co -2.672 -0.006 -2.672", "Co -0.006 -2.672 -2.672", "Co 2.74 2.74 -0.089", "Co 2.74 -0.089 2.74", "Co -0.089 2.74 2.74", "Si 1.332 1.332 4.067", "Si 1.332 4.067 1.332", "Si 4.067 1.332 1.332"]}}, "run_times": ["r²SCAN relaxation of the perfect crystal in our DFT code (3 atoms): 4 s on 8 vCPUs (AMD EPYC).", "r²SCAN relaxations from several starts, without symmetry, in our DFT code, 6 runs (81 to 82 atoms): 411 to 757 s each on 16 vCPUs (AMD EPYC, AMD EPYC 9755, Intel Xeon 6975P-C).", "r²SCAN relaxation in our DFT code, 6 runs (192 to 193 atoms): 41 to 683 s each on 16 vCPUs (AMD EPYC, AMD EPYC 9755, Intel Xeon, Intel Xeon 6975P-C).", "r²SCAN search for lower electronic states in our DFT code, 4 runs (81 to 82 atoms): 190 to 634 s each on 16 vCPUs (AMD EPYC, Intel Xeon 6975P-C).", "PBEsol stresses of the perfect crystal, for its volume, in our DFT code (3 atoms): 7 s on 8 vCPUs (AMD EPYC).", "PBEsol search for lower electronic states in our DFT code, 4 runs (81 to 82 atoms): 154 to 393 s each on 16 vCPUs (Intel Xeon, Intel Xeon 6975P-C, Intel Xeon Platinum 8488C).", "RPBE stresses of the perfect crystal, for its volume, in our DFT code (3 atoms): 8 s on 8 vCPUs (AMD EPYC).", "RPBE search for lower electronic states in our DFT code, 4 runs (81 to 82 atoms): 118 to 209 s each on 16 vCPUs (AMD EPYC, Intel Xeon, Intel Xeon 6975P-C).", "r²SCAN residual resistivity in our DFT code, 10 runs (81 to 193 atoms): 63 to 880 s each on 16 vCPUs (AMD EPYC, Intel Xeon, Intel Xeon 6975P-C, Intel Xeon Platinum 8259CL).", "PBEsol residual resistivity in our DFT code, 4 runs (192 to 193 atoms): 200 to 674 s each on 16 vCPUs (AMD EPYC, Intel Xeon, Intel Xeon 6975P-C).", "RPBE residual resistivity in our DFT code, 4 runs (192 to 193 atoms): 206 to 478 s each on 16 vCPUs (AMD EPYC, Intel Xeon 6975P-C).", "LAK stresses of the perfect crystal, for its volume, in our DFT code (3 atoms): 12 s on 8 vCPUs (AMD EPYC).", "LAK residual resistivity in our DFT code, 4 runs (192 to 193 atoms): 215 to 955 s each on 16 vCPUs (AMD EPYC, Intel Xeon 6975P-C).", "r²SCAN single point on the perfect supercell in our DFT code, 2 runs (81 to 192 atoms): 10 to 18 s each on 16 vCPUs (AMD EPYC).", "PBEsol single point on the perfect supercell in our DFT code (192 atoms): 19 s on 16 vCPUs (AMD EPYC).", "RPBE single point on the perfect supercell in our DFT code (192 atoms): 17 s on 16 vCPUs (AMD EPYC).", "r²SCAN stresses of the perfect crystal, for its volume, in our DFT code (3 atoms): 13 s on 8 vCPUs (AMD EPYC)."]}